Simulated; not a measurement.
{"reaction": "[Ge(NMe2)2]2 → 2 Ge(NMe2)2", "what": "Splitting the dimer of bis(dimethylamido)germanium, in the gas", "ligands": {"NMe2": "dimethylamido"}, "about": "Each species is calculated as one uncharged molecule in vacuum, in its lowest form found, whatever its form in a real solid, liquid or vapour. Molecules are chosen to fill series, and some have never been made.", "series": ["Splitting the dimer of M(NMe2)2, in the gas", "Splitting the dimer of GeZ2, in the gas"], "method": {"program": "The DFT code, in Gaussian basis sets, with all electrons and scalar relativity (X2C).", "structures": "Shapes, conformers and spins were searched with the learned potential OrbMol-v2. The lowest few of each spin were then relaxed in PBE0-D3(BJ), which also gave the harmonic vibrations. That used x2c-TZVPPall on C and H, and the energies' basis on other atoms.", "energies": "Single points on those structures, each with a search for lower electronic states, in x2c-TZVPPall (quadruple zeta from K on) with added diffuse functions, and with no counterpoise correction. Open shells are unrestricted, and so is a singlet where that lowers it. Each species has the spin that is lowest in ωB97M-V, which is the main method. ωB97M(2) is a double hybrid.", "CCSD(T)": "On restricted Hartree–Fock orbitals, in x2c-TZVPPall, plus MP2's change on going to x2c-QZVPPall with added diffuse functions. Hf to Hg instead have cc-pwCVTZ-PP and cc-pwCVQZ-PP, with core potentials. The valence is correlated, with any shells just under it, and the rest is frozen. It isn't extrapolated to a complete basis.", "thermal_terms": "An ideal gas at 1 bar, of rigid rotors with PBE0-D3(BJ)'s unscaled harmonic vibrations. The entropy of modes under about 100 cm⁻¹ is damped by Grimme's formula. Only one conformer counts, so entropies and free energies of floppy molecules are rough. All the methods share these terms, and the spin–orbit shift.", "charges_and_bond_orders": "Intrinsic charges and spin populations come from the DFT code's own form of intrinsic atomic orbitals, and bond orders are Wiberg–Mayer indices in similar orbitals.", "spin_orbit_coupling": "Only degenerate radicals' first-order lowering is counted, from their PBE0 orbitals, or for a free atom from the DFT code's built-in PBE atom."}, "check_against_measurements": "This reaction counts as unchecked, as the check had too few cases like it. On 20 measured enthalpies of splitting dimers (halides of Li, Na, K, Al, Ga, In, Sn and Fe, and Al2Me6), ωB97M-V is off by a mean of 5 kJ/mol (3.1%), and passes the marks that were set beforehand.", "check_of_the_search": "Of 139 random reactions that were searched again, with 2.5 times the effort and other random starts, 0 of 263 species and 2 of 32 saddles came out over 4 kJ/mol lower. The largest fall in a barrier was 41 kJ/mol (13%). The reaction enthalpies moved by a mean of 0.1 kJ/mol (0.04%). That leaves out 1 whose repeat hadn't ended.", "products_less_reactants": {"enthalpy_at_298_K_kJ_per_mol": {"ωB97M-V": 85.1, "PBE0-D3(BJ)": 80.5, "r²SCAN-D4": 76.8, "ωB97M(2)": 86.6, "CCSD(T)": 88.6}, "agreement": "The 5 values agree on its sign. They span 12 kJ/mol, or 14% of ωB97M-V's.", "its_parts_kJ_per_mol": {"ωB97M-V electronic energy": 90.6, "spin–orbit shift": 0.0, "PBE0-D3(BJ) zero-point energy": -5.6, "heating to 298 K": 0.1}, "PBE0-D3(BJ)_entropy_at_298_K_J_per_mol_K": 204, "ωB97M-V_Gibbs_energy_at_1_bar_kJ_per_mol": {"298 K": 24, "500 K": -17, "700 K": -58}, "D3(BJ)_dispersion's_part_of_PBE0's_value_kJ_per_mol": 34.1}, "ceilings_on_the_rate": {"method": "A rough ceiling, as no path was searched: the equilibrium constant, times the rate at which the two products would rejoin if every collision of hard spheres 5 Å across did so, and at most kT/h. A barrier to rejoining, a change of spin or the need to line up makes the real rate lower, perhaps by powers of ten. It's the forward rate alone, in the high-pressure limit, so a small molecule at a reactor's pressure can be far slower, and a surface far faster. The rates aren't checked against measurements, and an error of 10 kJ/mol changes one 8-fold at 300 °C. The methods share their entropies, whose error can be tenfold too, and isn't in the spread.", "200 °C": {"log10_of_the_rate_per_s": {"ωB97M-V": 10.7, "PBE0-D3(BJ)": 11.2, "r²SCAN-D4": 11.6, "ωB97M(2)": 10.5, "CCSD(T)": 10.3}, "spread_across_methods_in_powers_of_ten": 1.3, "in_ωB97M-V": {"set_by": "the products' parting", "ΔH_kJ_per_mol": 82, "log10_of_the_prefactor_of_exp(−ΔH/RT)_per_s": 19.7}}, "300 °C": {"log10_of_the_rate_per_s": {"ωB97M-V": 12.2, "PBE0-D3(BJ)": 12.6, "r²SCAN-D4": 13.0, "ωB97M(2)": 12.1, "CCSD(T)": 11.9}, "spread_across_methods_in_powers_of_ten": 1.1, "in_ωB97M-V": {"set_by": "the products' parting", "ΔH_kJ_per_mol": 81, "log10_of_the_prefactor_of_exp(−ΔH/RT)_per_s": 19.6}}, "400 °C": {"log10_of_the_rate_per_s": {"ωB97M-V": 13.1, "PBE0-D3(BJ)": 13.1, "r²SCAN-D4": 13.1, "ωB97M(2)": 13.1, "CCSD(T)": 13.1}, "spread_across_methods_in_powers_of_ten": 0.1, "at the cap that kT/h sets": ["ωB97M-V", "PBE0-D3(BJ)", "r²SCAN-D4", "ωB97M(2)"]}}, "species": [{"species": "[Ge(NMe2)2]2", "name": "bis(dimethylamido)germanium dimer", "formula": "C8H24Ge2N4", "spin": "singlet", "starts_relaxed": {"by the learned potential": 68, "by DFT, until clearly higher": 3}, "in_PBE0-D3(BJ)": {"bonds_to_the_centre": [{"ligand": "NMe2", "count": 2, "distances_Å": {"Ge–N": 1.859}, "bond_order": 0.97, "relaxed_force_constant_N_per_m": 297, "ligand's_intrinsic_charge_e": -0.33}, {"ligand": "NMe2", "count": 2, "binds": "bridging", "distances_Å": {"Ge–N": [2.085, 2.096]}, "sum_of_those_bonds'_orders": 1.16, "ligand's_intrinsic_charge_e": -0.18}], "angles_degrees": {"N–Ge–N": [80, 101]}, "distance_between_the_centres_Å": 3.14, "bond_order_between_the_centres": 0.03, "centre's_charge_e": {"intrinsic": 0.5, "Bader": 1.11}, "dipole_moment_D": 0.73, "highest_filled_level_eV": -5.59, "orbital_gap_eV": 5.26, "zero_point_energy_kJ_per_mol": 868.2, "entropy_at_298_K_J_per_mol_K": 612, "strongest_harmonic_infrared_bands_[cm⁻¹,km/mol]": [[470, 235], [992, 292], [2966, 428], [2989, 192], [3014, 250]], "atoms_Å": "Ge 0.000 0.000 0.000; C 2.284 1.738 -0.947; N 1.625 0.904 0.019; C 2.403 0.760 1.223; H 1.693 1.846 -1.858; H 3.264 1.327 -1.235; H 2.469 2.748 -0.551; H 3.385 0.305 1.024; H 2.588 1.729 1.709; H 1.883 0.122 1.943; C 1.290 -1.091 -2.510; N -0.016 -0.743 -1.959; C -0.854 -1.938 -1.973; H 1.808 -1.805 -1.862; H 1.914 -0.206 -2.613; H 1.180 -1.547 -3.500; H -0.323 -2.782 -1.518; H -1.765 -1.783 -1.397; H -1.132 -2.213 -2.995; Ge -0.733 0.977 -2.893; C -3.458 -0.369 -3.276; N -2.344 0.448 -3.673; C -2.547 0.979 -5.001; H -3.328 -0.783 -2.280; H -4.397 0.204 -3.274; H -3.603 -1.213 -3.966; H -3.452 1.600 -5.058; H -2.656 0.178 -5.747; H -1.699 1.599 -5.302; C -2.602 1.173 -0.480; N -1.232 1.423 -0.918; C -0.905 2.817 -0.633; H -3.321 1.688 -1.124; H -2.827 0.108 -0.493; H -2.743 1.522 0.550; H -1.646 3.485 -1.084; H 0.073 3.075 -1.033; H -0.894 3.002 0.447"}}, {"species": "Ge(NMe2)2", "name": "bis(dimethylamido)germanium", "formula": "C4H12GeN2", "spin": "singlet", "spins_tried": ["singlet", "triplet"], "starts_relaxed": {"by the learned potential": 38, "by DFT, until clearly higher": 2}, "in_PBE0-D3(BJ)": {"bonds_to_the_centre": [{"ligand": "NMe2", "count": 2, "distances_Å": {"Ge–N": 1.842}, "bond_order": 1.06, "relaxed_force_constant_N_per_m": 324, "ligand's_intrinsic_charge_e": -0.26}], "angles_degrees": {"N–Ge–N": [102]}, "centre's_charge_e": {"intrinsic": 0.53, "Bader": 1.06}, "dipole_moment_D": 1.11, "highest_filled_level_eV": -5.83, "orbital_gap_eV": 4.82, "zero_point_energy_kJ_per_mol": 431.3, "entropy_at_298_K_J_per_mol_K": 408, "strongest_harmonic_infrared_bands_[cm⁻¹,km/mol]": [[563, 80], [987, 230], [1245, 76], [2980, 400], [3017, 170]], "atoms_Å": "Ge 0.000 0.000 0.000; C 2.560 -0.321 -1.474; N 1.308 0.352 -1.249; C 1.173 1.561 -2.021; H 3.392 0.391 -1.391; H 2.719 -1.102 -0.733; H 2.623 -0.774 -2.473; H 0.261 2.094 -1.737; H 1.111 1.355 -3.098; H 2.025 2.237 -1.864; C -0.340 -2.340 1.517; N 0.238 -1.799 0.312; C 0.784 -2.813 -0.552; H 0.419 -2.790 2.170; H -1.084 -3.116 1.293; H -0.837 -1.550 2.088; H 0.054 -3.620 -0.696; H 1.020 -2.402 -1.532; H 1.695 -3.273 -0.142"}}], "notes_on_the_results": {"remarks": ["The dimer is bridged by 2 NMe2."]}, "run_times": ["search over shapes, conformers and spins, with the learned potential OrbMol-v2, 2 runs (19 to 38 atoms): 137 to 791 s each on 4 vCPUs (AMD EPYC).", "PBE0-D3(BJ) relaxations and vibrations, in the DFT code (38 atoms): 1,013 s on 16 vCPUs (AMD EPYC).", "single points in four functionals, with PBE0's charges and bond orders, in the DFT code (38 atoms): 328 s on 16 vCPUs (AMD EPYC).", "PBE0-D3(BJ) relaxations and vibrations, in the DFT code (19 atoms): 148 s on 8 vCPUs (AMD EPYC).", "single points in four functionals, with PBE0's charges and bond orders, in the DFT code (19 atoms): 118 s on 8 vCPUs (AMD EPYC).", "CCSD(T) in a triple-zeta basis, and MP2 in a quadruple-zeta one, in the DFT code (38 atoms): 101 s on one H200.", "CCSD(T) in a triple-zeta basis, and MP2 in a quadruple-zeta one, in the DFT code (19 atoms): 329 s on 16 vCPUs (AMD EPYC)."]}